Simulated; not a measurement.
{"formula": "C13H5F5O2", "space_group": "P2_1", "property": "spin–orbit splittings at the band edges", "method": {"name": "r²SCAN with spin–orbit coupling", "program": "dft", "known_error": "In our tests on 11 semiconductors with no atom heavier than tellurium, r²SCAN's split-off energies were typically 5% under the measured ones (in Carrier and Wei, arXiv:cond-mat/0403409), while its gaps are usually too narrow, and its spin splittings have had only one test against measurement (Sakano et al., arXiv:1205.3005)."}, "notes": ["The bands, and so the gap, were made self-consistent with spin–orbit coupling, with no atom moved.", "Coordinates of k are in the reciprocal axes of the conventional cell.", "The remaining notes are on the crystal's structure and ground state.", "In a crystal of molecules, the gap in r²SCAN+rVV10 was typically 35 to 45% narrower than by G₀W₀ in our tests."], "caution": "The crystal's structure or ground state is in some doubt; see the notes after the results.", "structure": {"cell": {"a": 6.526, "b": 4.541, "c": 17.678, "beta": 94.03}, "sites": [["C", "2a", 0.0298, 0.0116, 0.3132], ["C", "2a", 0.0046, 0.7281, 0.6342], ["C", "2a", 0.1536, 0.3132, 0.4177], ["C", "2a", 0.1325, 0.8197, 0.0503], ["C", "2a", 0.2203, 0.8719, 0.3089], ["C", "2a", 0.2417, 0.6517, 0.2511], ["C", "2a", 0.2889, 0, 0.0875], ["C", "2a", 0.3452, 0.1825, 0.4153], ["C", "2a", 0.3755, 0.9648, 0.3625], ["C", "2a", 0.4176, 0.5287, 0.23], ["C", "2a", 0.4216, 0.314, 0.1714], ["C", "2a", 0.4162, 0.6945, 0.8644], ["C", "2a", 0.4981, -0.006, 0.0818], ["H", "2a", 0.0991, 0.589, 0.22], ["H", "2a", 0.1896, 0.6778, 0.0057], ["H", "2a", 0.2558, 0.7468, 0.8531], ["H", "2a", 0.4206, 0.3541, 0.9553], ["H", "2a", 0.4334, 0.0926, 0.7446], ["O", "2a", 0.0476, 0.3099, 0.9342], ["O", "2a", 0.2411, 0.1964, 0.1421], ["F", "2a", 0.1225, 0.5237, 0.4678], ["F", "2a", 0.1256, 0.4409, 0.7367], ["F", "2a", 0.1855, 0.8639, 0.6347], ["F", "2a", 0.4992, 0.2683, 0.4632], ["F", "2a", 0.439, 0.34, 0.6352]], "relaxed_in": "r²SCAN+rVV10", "starting_structure": "a measured one from the Crystallography Open Database"}, "values": {"r²SCAN_gap_without_the_coupling_eV": 2.22, "r²SCAN_gap_with_the_coupling_eV": 2.22, "valence_top_at": "near k = (0, 0.48, 0)", "conduction_bottom_at": "near k = (0, 0.48, 0)", "valence_spin_splitting_meV": 0, "conduction_spin_splitting_meV": 0}, "ground_state": {"method": "r²SCAN+rVV10", "program": "dft", "energy_above_hull_meV_per_atom": 378, "magnetic_order": "none"}, "notes_on_the_results": {"notes": ["Without the coupling, neither edge is a threefold level that lies clear of the other bands, so no split-off energy is given.", "Spins at the valence edge: the band's two branches lie within 1 meV of each other. The edge lies 0.029 Å⁻¹ from the zone-boundary point k = (0, 0.5, 0), where time reversal makes them meet, and 2.0 meV higher than the band there. That is more than the splitting, so the edge has been moved by something else, and no linear coefficient describes it.", "Spins at the conduction edge: the band's two branches lie within 1 meV of each other. At the zone-boundary point k = (0, 0.5, 0) the level is fourfold, or nearly, so no one linear coefficient describes it.", "The remaining notes are on the crystal's structure and ground state.", "The crystal's relaxation moved far from the starting structure.", "Its volume ends 10% smaller than in the measured structure from which it began. The calculation leaves out thermal and zero-point expansion."]}, "run_times": {"this_property": ["r²SCAN single point (50 atoms, 18 k-points): 31 s on 4 vCPUs (Intel Xeon).", "r²SCAN single point (50 atoms, 80 k-points): 24 s on 16 vCPUs (Intel Xeon).", "r²SCAN single point with band energies, 6 runs (50 atoms, 18 k-points): from 7 s (bands at 10 k-points) to 30 s (bands at 55 k-points) on 16 vCPUs, summing to 1.7 min.", "r²SCAN+SOC single point with band energies (50 atoms, 18 k-points, with a search for the band edges over many further k-points): 86 s on 16 vCPUs (AMD EPYC).", "Together these used 59 vCPU-minutes."]}}